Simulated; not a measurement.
{"formula": "C7H4BrN", "space_group": "P2_1/c", "property": "band gap", "method": {"name": "HSE06, without phonons or spin–orbit coupling, but for the values that name the coupling", "program": "dft", "known_error": "In our tests on crystals of molecules or rare-gas atoms, HSE06's gap was 2 to 4.6 eV narrower than our G₀W₀'s and 3.8 narrower than one measured band gap, though 0.3 above one edge of absorption."}, "notes": ["HSE06's band edges were sought on its k-mesh, at points where the ground state's bands lie at or near their edges, and where its own levels pointed to a narrower gap. So a place that symmetry doesn't fix is usually taken from those bands, and is only rough.", "Coordinates of k are in the reciprocal axes of the conventional cell."], "structure": {"cell": {"a": 3.828, "b": 10.081, "c": 16.318, "beta": 95.21}, "sites": [["C", "4e", 0.0215, 0.1355, 0.3396], ["C", "4e", 0.0775, 0.1943, 0.483], ["C", "4e", 0.092, 0.6857, 0.5349], ["C", "4e", 0.1332, 0.105, 0.4205], ["C", "4e", 0.1436, 0.7428, 0.6796], ["C", "4e", 0.199, 0.6542, 0.6158], ["C", "4e", 0.2517, 0.7114, 0.7629], ["H", "4e", 0.0631, 0.0668, 0.2905], ["H", "4e", 0.1391, 0.6172, 0.4861], ["H", "4e", 0.1671, 0.1721, 0.5465], ["H", "4e", 0.2649, 0.0114, 0.4338], ["N", "4e", 0.3391, 0.688, 0.8312], ["Br", "4e", 0.41, 0.0126, 0.1401]], "relaxed_in": "r²SCAN+rVV10", "starting_structure": "a measured one from the Crystallography Open Database"}, "values": {"band_gap_eV": 4.5, "gap_type": "indirect, but nearly direct", "valence_top_at": "near k = (0.34, 0.02, −0.1)", "conduction_bottom_at": "zone-boundary point k = (0.5, 0, 0)", "least_direct_gap_eV": 4.51, "least_direct_gap_at": "zone-boundary point k = (0.5, 0, 0)", "band_gap_with_spin_orbit_eV": 4.49}, "ground_state": {"method": "r²SCAN+rVV10", "program": "dft", "energy_above_hull_meV_per_atom": 387, "band_gap_eV": 3.73, "magnetic_order": "none"}, "notes_on_the_results": {"notes": ["At their nearest, the two edges' k-points lie 0.27 Å⁻¹ apart.", "The gap with spin–orbit coupling is HSE06's, less the 0.01 eV that the coupling takes from the gap in r²SCAN on this structure.", "The remaining notes are on the crystal's structure and ground state.", "Its volume ends 5% smaller than in the measured structure from which it began. The calculation leaves out thermal and zero-point expansion."]}, "run_times": {"this_property": ["HSE06 single point with band energies (52 atoms, 10 k-points, bands at 7 k-points): 29 s on 16 vCPUs (AMD EPYC).", "r²SCAN single point, 2 runs (52 atoms): 7 s (20 k-points) and 21 s (64 k-points) on 16 vCPUs.", "r²SCAN single point with band energies, 3 runs (52 atoms, 20 k-points): from 15 s (bands at 15 k-points) to 40 s (bands at 55 k-points) on 16 vCPUs (Intel Xeon), summing to 81 s.", "r²SCAN+SOC single point with band energies (52 atoms, 20 k-points, with a search for the band edges over many further k-points): 20 s on 16 vCPUs (AMD EPYC).", "Together these used 42 vCPU-minutes.", "Of these, the runs added for a study of the band edges with spin–orbit coupling (methods run: r²SCAN, r²SCAN+SOC) used 34 vCPU-minutes.", "A calculation may also rest on runs that weren't added for it."]}}